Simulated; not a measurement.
{"formula": "AlN", "crystal": "AlN", "space_group": "P6_3mc", "property": "how much a point defect lowers the lattice thermal conductivity", "of": {"defect": "La on Al's site", "site": "2b (0.3333, 0.6667, 0.0017)", "charge": 0, "unpaired_electrons": 0, "guest's_distance_from_that_site_in_r²SCAN_Å": 0.03, "masses_amu": {"La": 138.9, "Al": 27.0}, "1e20_per_cm3_as_percent_of_the_atoms": 0.1}, "series": ["Defects on Al's site in AlN, at a charge of 0, as scatterers of heat", "La on Al's site in AlN, at each charge, as a scatterer of heat", "La on Al's site in different crystals, at a charge of 0, as a scatterer of heat"], "method": {"programs": "VASP 6.6.1 for the forces, phono3py 4.13 for three-phonon scattering and the Boltzmann equation, FourPhonon 1.3 for four-phonon scattering, and our own scripts for the sum over the three lowest branches, isotope scattering (by Tamura's formula), relaxations, force constants and T-matrix", "steps": ["The defect's spin and starting structure were taken from a separate search of ours in VASP, among several structures. By that search's energies in r²SCAN, set against HSE06's band edges, this is its stable charge for Fermi levels from 0.9 to 5.6 eV above the valence-band top, in a gap of 5.6 eV.", "It was relaxed in r²SCAN in supercells of 72 and 192 sites, and from r²SCAN's structure in HSE06 and in PBEsol in 72, each at that method's own lattice constants. Since one k-point can distort a defect in the small supercell, r²SCAN relaxed it there with 3 symmetric ones, and the force that one alone then leaves was taken out of the other two methods' relaxations. Its distances and stretching constants are given for the large supercell in r²SCAN, and for the small one in the other two.", "In each of those, force constants were calculated for the guest and its first neighbours, and for any far-moved or spin-bearing atoms and their neighbours, by moves of ±0.02 Å, with symmetry used for equivalent atoms. In r²SCAN's small supercell that was done for the nearest 18 atoms, out to about the second neighbours, and every method takes the outer ones' part from there. HSE06 and PBEsol take the change from the small supercell to the large one from r²SCAN. Further out, to about 9 Å, the change in the force constants comes from the defect's strain and the pure crystal's third-order constants.", "Each phonon's rate of scattering is the T-matrix's, which holds to all orders for one defect in an endless crystal (after Mingo and others, 2010). It's averaged over the defect's orientations, multiplied by the concentration, and added to the phonon's other rates. A rate that is given for a frequency is a weighted mean over the phonons within about 12% of it, each scaled to it as the fourth power (or within about 20% and as the square, for the pure crystal's). So near a sharp resonance it can be far from the rate at that very frequency. Mass and bonds interfere, so their separate parts don't add up to the whole. A resonance here is a frequency at which one scattering channel's phase shift rises through an odd multiple of π/2, where that channel scatters as strongly as it can. It may be sharp or very broad, and is counted only if the shift goes on by at least 0.1π before it falls back. The shifts are found with the crystal's spectrum smoothed over about 0.2% of its highest frequency, so a resonance that needs a sharper feature of that spectrum, such as a flat band's edge, isn't counted. In 200 tests on coarser grids of frequencies and wavevectors, 96% gave the same result within 3%. In the others the lowest resonance moved by up to 60%, or was found on only one grid.", "The pure crystal was relaxed in each method, at 0 K and with no thermal expansion. HSE06's was relaxed in r²SCAN with the hybrid's change in the forces and stress added, as found in a supercell of 72 atoms.", "Its harmonic force constants come from moving each atom by ±0.02 Å, in r²SCAN in a supercell of 192 atoms. HSE06's and PBEsol's are those, plus the method's own difference from r²SCAN in 72 atoms. Each supercell has one k-point, away from Γ, and a cutoff of 420 eV. The dipoles' long-range part has VASP's Born charges in PBEsol, and the electronic permittivity in r²SCAN from our DFT code. It's multiplied by 1.01 in HSE06 and 0.92 in PBEsol, as fitted to their distant force constants.", "Its third- and fourth-order constants were fitted to the forces in small, randomly shaken supercells, in r²SCAN and in PBEsol. HSE06 has no fit of its own. It takes r²SCAN's, with the third order multiplied by 0.99, the ratio of the two methods' cubic forces in one shaken supercell.", "The conductivity is the lattice's alone, with three-phonon, four-phonon and natural isotope scattering, and is a mean over directions unless one is named. Relaxation times were summed over a mesh of 10,625 wavevectors, except in the three lowest branches, which our own script summed over 6,000 distinct ones that crowd towards Γ. There the three- and four-phonon rates are interpolated, with the three-phonon ones near Γ calculated on meshes two and four times as fine. For longer waves than were calculated, both are taken to fall as the square of the frequency. What the full solution of the Boltzmann equation adds to the relaxation times' result was taken from a mesh of 2,025 wavevectors, and the tunnelling between branches was added."], "known_error": "This method missed our pass mark against measurements at 300 K. For 11 impurities that give few free carriers, r²SCAN's added thermal resistivity is typically off by a factor of 1.6, either way, where the mark was 1.5. The worst three are off by 2.5 to 3, and the conductivity itself typically by 22%. Of 21 pairs of their samples that differ clearly, 15 are in the right order. A twelfth impurity gave no result. The change in the force constants is cut off beyond the nearest atoms, in every method alike. Against r²SCAN's own forces for a frozen sound wave, on ten dopants, that put the bonds' part of the scattering off by about 10% in the middle of the acoustic band, and by a typical factor of 1.5 (2.7 at worst) at the lowest frequencies tested, either way. Against published calculations of 12 defects, r²SCAN's added resistivity is within 40% for nine. For three shallow dopants it's about two to four times smaller than theirs, which we haven't explained."}, "results": {"r²SCAN": {"mean_conductivity_at_300_K_W_per_m_K": {"pure": 339, "1e17 per cm³": 335, "1e18 per cm³": 311, "1e19 per cm³": 238, "1e20 per cm³": 105, "1e21 per cm³": 26.8}, "defects_per_cm3_that_lower_it_by": {"a tenth": 1.4e+18, "half": 3.3e+19}, "with_1e20_defects_per_cm3": {"fall_at_300_K_percent": 69, "added_thermal_resistivity_at_300_K_m_K_per_kW": 6.6, "conductivity_at_300_K_with_part_of_the_scattering_W_per_m_K": {"the change of mass alone": 129, "the change of the bonds alone": 137}, "other_conductivities_W_per_m_K": {"across c, at 300 K": {"pure": 347, "with_defects": 104}, "along c, at 300 K": {"pure": 324, "with_defects": 106}, "at 200 K": {"pure": 724, "with_defects": 128}, "at 400 K": {"pure": 219, "with_defects": 88.0}, "at 600 K": {"pure": 129, "with_defects": 66.5}, "with boundaries that limit free paths to 20 nm, at 300 K": {"pure": 36.8, "with_defects": 27.7}, "with boundaries that limit free paths to 100 nm, at 300 K": {"pure": 103, "with_defects": 54.7}, "with boundaries that limit free paths to 1000 nm, at 300 K": {"pure": 227, "with_defects": 77.9}}, "below_which_half_of_the_heat_is_carried_by_relaxation_times_at_300_K": {"frequency_THz": {"pure": 5.4}, "free_path_nm": {"pure": 280}}, "mean_scattering_rates_of_phonons_at_300_K_per_ns": {"2 THz": {"by_the_defects": 18, "by_their_mass_alone": 3.0, "by_their_bonds_alone": 1.8, "in_the_pure_crystal": 3.2}, "3 THz": {"by_the_defects": 730, "by_their_mass_alone": 32, "by_their_bonds_alone": 15, "in_the_pure_crystal": 7.0}, "4 THz": {"by_the_defects": 110, "by_their_mass_alone": 320, "by_their_bonds_alone": 120, "in_the_pure_crystal": 13}, "6 THz": {"by_the_defects": 87, "by_their_mass_alone": 120, "by_their_bonds_alone": 180, "in_the_pure_crystal": 32}, "8 THz": {"by_the_defects": 120, "by_their_mass_alone": 58, "by_their_bonds_alone": 110, "in_the_pure_crystal": 63}, "12 THz": {"by_the_defects": 110, "by_their_mass_alone": 72, "by_their_bonds_alone": 47, "in_the_pure_crystal": 150}}}, "lowest_resonance": {"frequency_THz": 2.7}, "the_guest's_neighbours": [{"to": "3 N", "distance_Å": 2.26, "stretching_constant_eV_per_Å2": 9.7}, {"to": "1 N", "distance_Å": 2.32, "stretching_constant_eV_per_Å2": 7.6}], "Al's_neighbours_in_the_pure_crystal": [{"to": "3 N", "distance_Å": 1.89, "stretching_constant_eV_per_Å2": 9.0}, {"to": "1 N", "distance_Å": 1.9, "stretching_constant_eV_per_Å2": 8.2}], "principal_stiffnesses_against_moving_that_atom_alone_eV_per_Å2": {"La": [20.1, 20.1, 20.2], "Al in the pure crystal": [20.8, 23.0, 23.0]}}, "HSE06": {"mean_conductivity_at_300_K_W_per_m_K": {"pure": 334, "1e17 per cm³": 330, "1e18 per cm³": 307, "1e19 per cm³": 235, "1e20 per cm³": 104, "1e21 per cm³": 26.6}, "defects_per_cm3_that_lower_it_by": {"a tenth": 1.4e+18, "half": 3.4e+19}, "with_1e20_defects_per_cm3": {"fall_at_300_K_percent": 69, "added_thermal_resistivity_at_300_K_m_K_per_kW": 6.6, "conductivity_at_300_K_with_part_of_the_scattering_W_per_m_K": {"the change of mass alone": 128, "the change of the bonds alone": 135}, "other_conductivities_W_per_m_K": {"across c, at 300 K": {"pure": 342, "with_defects": 103}, "along c, at 300 K": {"pure": 320, "with_defects": 106}, "at 200 K": {"pure": 712, "with_defects": 127}, "at 400 K": {"pure": 216, "with_defects": 87.7}, "at 600 K": {"pure": 127, "with_defects": 66.1}, "with boundaries that limit free paths to 20 nm, at 300 K": {"pure": 36.8, "with_defects": 27.7}, "with boundaries that limit free paths to 100 nm, at 300 K": {"pure": 102, "with_defects": 54.7}, "with boundaries that limit free paths to 1000 nm, at 300 K": {"pure": 224, "with_defects": 77.8}}, "below_which_half_of_the_heat_is_carried_by_relaxation_times_at_300_K": {"frequency_THz": {"pure": 5.3}, "free_path_nm": {"pure": 280}}, "mean_scattering_rates_of_phonons_at_300_K_per_ns": {"2 THz": {"by_the_defects": 20, "by_their_mass_alone": 3.1, "by_their_bonds_alone": 2.0, "in_the_pure_crystal": 3.3}, "3 THz": {"by_the_defects": 680, "by_their_mass_alone": 34, "by_their_bonds_alone": 17, "in_the_pure_crystal": 7.1}, "4 THz": {"by_the_defects": 110, "by_their_mass_alone": 330, "by_their_bonds_alone": 140, "in_the_pure_crystal": 14}, "6 THz": {"by_the_defects": 86, "by_their_mass_alone": 110, "by_their_bonds_alone": 170, "in_the_pure_crystal": 32}, "8 THz": {"by_the_defects": 120, "by_their_mass_alone": 59, "by_their_bonds_alone": 110, "in_the_pure_crystal": 65}, "12 THz": {"by_the_defects": 100, "by_their_mass_alone": 72, "by_their_bonds_alone": 46, "in_the_pure_crystal": 150}}}, "lowest_resonance": {"frequency_THz": 2.7}, "the_guest's_neighbours": [{"to": "3 N", "distance_Å": 2.24, "stretching_constant_eV_per_Å2": 10.7}, {"to": "1 N", "distance_Å": 2.32, "stretching_constant_eV_per_Å2": 7.7}], "Al's_neighbours_in_the_pure_crystal": [{"to": "3 N", "distance_Å": 1.89, "stretching_constant_eV_per_Å2": 8.8}, {"to": "1 N", "distance_Å": 1.9, "stretching_constant_eV_per_Å2": 7.9}], "principal_stiffnesses_against_moving_that_atom_alone_eV_per_Å2": {"La": [20.3, 20.5, 20.5], "Al in the pure crystal": [20.6, 22.8, 22.8]}}, "PBEsol": {"mean_conductivity_at_300_K_W_per_m_K": {"pure": 308, "1e17 per cm³": 304, "1e18 per cm³": 284, "1e19 per cm³": 218, "1e20 per cm³": 97.4, "1e21 per cm³": 24.9}, "defects_per_cm3_that_lower_it_by": {"a tenth": 1.4e+18, "half": 3.5e+19}, "with_1e20_defects_per_cm3": {"fall_at_300_K_percent": 68, "added_thermal_resistivity_at_300_K_m_K_per_kW": 7.0, "conductivity_at_300_K_with_part_of_the_scattering_W_per_m_K": {"the change of mass alone": 119, "the change of the bonds alone": 124}, "other_conductivities_W_per_m_K": {"across c, at 300 K": {"pure": 314, "with_defects": 96.1}, "along c, at 300 K": {"pure": 297, "with_defects": 100}, "at 200 K": {"pure": 644, "with_defects": 118}, "at 400 K": {"pure": 201, "with_defects": 81.9}, "at 600 K": {"pure": 118, "with_defects": 61.7}, "with boundaries that limit free paths to 20 nm, at 300 K": {"pure": 35.5, "with_defects": 26.9}, "with boundaries that limit free paths to 100 nm, at 300 K": {"pure": 97.6, "with_defects": 52.6}, "with boundaries that limit free paths to 1000 nm, at 300 K": {"pure": 211, "with_defects": 74.4}}, "below_which_half_of_the_heat_is_carried_by_relaxation_times_at_300_K": {"frequency_THz": {"pure": 5.2}, "free_path_nm": {"pure": 260}}, "mean_scattering_rates_of_phonons_at_300_K_per_ns": {"2 THz": {"by_the_defects": 32, "by_their_mass_alone": 3.7, "by_their_bonds_alone": 2.5, "in_the_pure_crystal": 3.7}, "3 THz": {"by_the_defects": 470, "by_their_mass_alone": 45, "by_their_bonds_alone": 23, "in_the_pure_crystal": 7.8}, "4 THz": {"by_the_defects": 93, "by_their_mass_alone": 380, "by_their_bonds_alone": 200, "in_the_pure_crystal": 15}, "6 THz": {"by_the_defects": 88, "by_their_mass_alone": 91, "by_their_bonds_alone": 140, "in_the_pure_crystal": 36}, "8 THz": {"by_the_defects": 120, "by_their_mass_alone": 65, "by_their_bonds_alone": 110, "in_the_pure_crystal": 70}, "12 THz": {"by_the_defects": 94, "by_their_mass_alone": 68, "by_their_bonds_alone": 38, "in_the_pure_crystal": 180}}}, "lowest_resonance": {"frequency_THz": 2.6}, "the_guest's_neighbours": [{"to": "3 N", "distance_Å": 2.24, "stretching_constant_eV_per_Å2": 10.2}, {"to": "1 N", "distance_Å": 2.32, "stretching_constant_eV_per_Å2": 7.2}], "Al's_neighbours_in_the_pure_crystal": [{"to": "3 N", "distance_Å": 1.89, "stretching_constant_eV_per_Å2": 8.8}, {"to": "1 N", "distance_Å": 1.9, "stretching_constant_eV_per_Å2": 7.9}], "principal_stiffnesses_against_moving_that_atom_alone_eV_per_Å2": {"La": [19.2, 19.3, 19.3], "Al in the pure crystal": [19.6, 21.8, 21.8]}}}, "agreement": "At 300 K, 1e20 of these defects per cm³ lower the mean conductivity by 69% in r²SCAN, 69% in HSE06 and 68% in PBEsol. So the methods agree closely on the added resistivity, whose largest value is 1.06 times the smallest. Beside that of the Al that it replaces, the guest's mean stiffness is 10% lower in r²SCAN, 7% lower in HSE06 and 9% lower in PBEsol. In every method the changes of mass and of the bonds scatter about equally. The lowest resonance is at 2.7 THz in r²SCAN, 2.7 THz in HSE06 and 2.6 THz in PBEsol.", "structure": {"host": {"cell_in_Å": {"r²SCAN": {"a": 3.105, "c": 4.976}, "HSE06": {"a": 3.104, "c": 4.975}, "PBEsol": {"a": 3.113, "c": 4.982}}, "sites_in_r²SCAN": [["Al", "2b", 0.3333, 0.6667, 0.0017], ["N", "2b", 0.3333, 0.6667, 0.3833]], "starting_structure": "a measured one from the Crystallography Open Database"}, "the_guest's_place_in_r²SCAN_as_fractions_of_the_cell": [0.332, 0.666, 0.008], "nearby_atoms_in_r²SCAN_in_Å_from_the_guest_with_x_along_a_and_y_in_the_plane_of_a_and_b": [["La", 0.0, 0.0, 0.0], ["N", 1.85, -1.06, -0.76], ["N", 0.0, 2.13, -0.76], ["N", -1.84, -1.06, -0.76], ["N", 0.0, 0.0, 2.32], ["N", 0.0, 0.0, -3.04], ["Al", -1.59, -0.92, 2.59], ["Al", 1.6, -0.92, 2.59], ["Al", 0.0, 1.84, 2.59], ["Al", -1.61, -2.75, -0.04], ["Al", -1.57, 2.78, -0.05], ["Al", 1.62, -2.74, -0.05], ["Al", 3.19, -0.02, -0.04], ["Al", 1.58, 2.77, -0.04], ["Al", -3.19, -0.02, -0.04], ["Al", -1.62, -0.93, -2.59], ["Al", 1.63, -0.93, -2.59], ["Al", 0.0, 1.88, -2.59]]}, "notes": {"on all the methods": ["These values are for this defect alone, spread at random, with no clusters or precipitates. The higher concentrations may be far more than the crystal can dissolve.", "Spin–orbit coupling is left out.", "In r²SCAN, the added resistivity at 1e20 per cm³ changes by 2% without the finest mesh of wavevectors, by relaxation times, and by 0.46% if the second neighbours' own force constants come from the strain alone.", "In the small supercell, one k-point leaves a force of up to 0.12 eV/Å in r²SCAN on the structure that was relaxed with several. So the defect feels its periodic images strongly there, and the other methods' differences from r²SCAN are less sure.", "The pure crystal's own force constants and scattering rates were calculated once beforehand, in 203 core-hours, which the runs below leave out."]}, "run_times": ["r²SCAN relaxation in VASP, 2 runs (72 to 192 atoms): 747 to 1,310 s each on 32 vCPUs (AMD EPYC).", "r²SCAN relaxation in VASP (72 atoms): 98 s on 16 vCPUs (AMD EPYC).", "r²SCAN force constants in VASP (72 atoms): 1,771 s on 16 vCPUs (Intel Xeon).", "the change in the force constants, and the supercell's stability, 4 runs: 2 to 3 s each on 4 vCPUs (AMD EPYC).", "r²SCAN force constants in VASP, 3 runs (192 atoms): 1,510 to 2,802 s each on 32 vCPUs (AMD EPYC).", "the T-matrix, and the Boltzmann equation in phono3py, 3 runs: 213 to 303 s each on 16 vCPUs (Intel Xeon).", "the scattering's phase shifts, for any resonances, 3 runs: 54 to 68 s each on 16 vCPUs (AMD EPYC).", "HSE06 relaxation in VASP (72 atoms): 483 s on 16 vCPUs (AMD EPYC).", "HSE06 force constants in VASP (72 atoms): 2,498 s on 16 vCPUs (AMD EPYC).", "PBEsol relaxation in VASP (72 atoms): 227 s on 16 vCPUs (AMD EPYC).", "PBEsol force constants in VASP (72 atoms): 557 s on 16 vCPUs (AMD EPYC)."]}